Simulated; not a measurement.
{"formula": "BaAlSi", "space_group": "P-6m2", "property": "plasma frequency and Fermi velocity", "method": {"name": "r²SCAN", "program": "The DFT code and BoltzTraP2 26.3.1", "known_error": "In our tests on 28 metals, its plasma frequencies missed the measured ones by 13% in the median and were mostly too high, most of all in the magnets Fe and FeSn, at 1.7 and 2.6 times the measured."}, "notes": ["BoltzTraP2 interpolated the bands from 480 irreducible k-points. The sums over the Fermi surface are at 300 K, without spin–orbit coupling. The plasma frequency is Drude's, unscreened. All electrons are taken to have one mean free path λ, which isn't calculated. Correlations that make electrons heavier are left out."], "structure": {"cell": {"a": 4.308, "c": 5.206}, "sites": [["Ba", "1a", 0, 0, 0], ["Al", "1d", "1/3", "2/3", 0.5], ["Si", "1f", "2/3", "1/3", 0.5]], "relaxed_in": "r²SCAN", "starting_structure": "a calculated one from the Materials Project"}, "values": {"plasma_frequency_eV": 3.38, "rms_fermi_velocity_1e5_m_per_s": 5.16, "resistivity_times_mean_free_path_1e-16_ohm_m2": 22.6, "lowest_plasma_frequency_eV": 2.28, "highest_plasma_frequency_eV": 3.81, "resistivity_times_mean_free_path_along_best_axis_1e-16_ohm_m2": 18.0, "resistivity_times_mean_free_path_along_worst_axis_1e-16_ohm_m2": 46.7}, "ground_state": {"method": "r²SCAN", "program": "dft", "energy_above_hull_meV_per_atom": 0, "magnetic_order": "none"}, "notes_on_the_results": {"notes": ["The plasma frequency is 3.81 eV in the ab plane and 2.28 along c, with a root mean square of 3.38. On their own k-mesh, these sums have 0.46 states per eV and atom at the Fermi level.", "The resistivity times λ is 18.0 × 10⁻¹⁶ Ω m² in the ab plane and 46.7 along c, with a harmonic mean of 22.6."]}, "run_times": {"this_property": ["r²SCAN single point with band energies, 5 runs (3 atoms, 648 k-points): from 9 s (bands at 80 k-points) to 13 s (bands at 320 k-points) on 4 vCPUs (AMD EPYC), summing to 55 s.", "BoltzTraP2, band interpolation and Boltzmann transport, 3 runs (3 atoms, 2 bands): from 3 s (80 irreducible k-points) to 4 s (480 irreducible k-points) on 4 vCPUs (Intel Xeon), summing to 11 s.", "Together these used 4.4 vCPU-minutes."]}}